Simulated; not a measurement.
{"formula": "SrFe3Cr9O19", "space_group": "P6_3/mmc", "property": "orbital make-up of the electronic states", "method": {"name": "r²SCAN+U (U = 2.5 eV on Fe and 1 eV on Cr), with Löwdin's projections of the states", "program": "our DFT code", "known_error": "In our tests on eleven compounds of Cr to Ni, VASP's U, which acts on other orbitals than our DFT code's, gave the d states 1 to 9 points more of the valence edge, in one made the lowest empty state another band's, and moved the d states' centre up by up to 0.4 eV and the anion's p down by up to 0.6 in the five where those were compared, while another choice of orbitals often changes a share by 10 to 60% of itself."}, "notes": ["Our DFT code projects the states on free atoms' orbitals, made orthogonal by Löwdin's method, and our own script averages over energy, so counts and shares are approximate.", "A shell's centre is the mean energy of the middle 80% of its filled states, over all its element's atoms, and its marks are the means around their 10% and 90% points. Its count includes its share of the bonds, so a formally empty shell has one too.", "What a shell has below the lowest energy that is counted, as in the 2s bands of N, O and F, is left out, so its count can be short.", "Energies are from the valence-band top, and states are counted down to −12 eV. A shell may have gaps between its marks, so its centre is a mean and needn't be a level. Weight in a distant band can pull a mark far out, and the centre too.", "The U lowers the filled states of the shell that it acts on and raises the empty ones, so these figures depend on its size.", "The shares of the highest filled and the lowest empty state are means over any states that are degenerate with them. Those within 0.3 eV can differ, since a flatter band nearby can outweigh that state.", "The rest of the states lies in shells that aren't named, such as most elements' outer s, or in no orbital, as between the atoms. Most metals' empty p shells aren't projected on, so their neighbours' counts and shares take in part of that weight.", "The empty d shell of Sr is projected on for the shares, and not for the counts.", "The d shell of Sr is wide enough to take in part of the neighbours' states, so its weight in the filled states can be too high.", "The remaining notes are on the crystal's structure and ground state.", "In our tests on oxides, the gap in r²SCAN with a U missed measured ones by 0.5 eV on average, and was about as often too wide as too narrow.", "r²SCAN+U can choose the wrong magnetic order, or give one to a crystal that really has none."], "structure": {"cell": {"a": 5.841, "c": 22.646}, "sites": [["Sr", "2c", "1/3", "2/3", 0.25], ["Fe", "2b", 0, 0, 0.25], ["Fe", "4f", "1/3", "2/3", 0.5276], ["Cr", "2a", 0, 0, 0], ["Cr", "4f", "1/3", "2/3", 0.6918], ["Cr", "12k", 0.1678, 0.3356, 0.1084], ["O", "4e", 0, 0, 0.1523], ["O", "4f", "1/3", "2/3", 0.0571], ["O", "6h", 0.8148, 0.6296, 0.25], ["O", "12k", 0.1538, 0.3076, 0.5534], ["O", "12k", 0.4928, 0.9856, 0.1516]], "relaxed_in": "r²SCAN+U (U = 2.5 eV on Fe and 1 eV on Cr)", "starting_structure": "a guess, made by putting other elements into another crystal's structure, and relaxing or resizing it with learned potentials"}, "values": {"filled_shells": {"Fe 3d": {"electrons_per_atom": 5.7, "centre_eV": -6.81, "lower_mark_eV": -8.4, "upper_mark_eV": -2.9}, "Cr 3d": {"electrons_per_atom": 4.1, "centre_eV": -2.99, "lower_mark_eV": -6.3, "upper_mark_eV": -0.8}, "O 2p": {"electrons_per_atom": 5.1, "centre_eV": -4.4, "lower_mark_eV": -6.8, "upper_mark_eV": -2.0}}, "shares_within_0.3_eV_of_the_valence_band_top_percent": {"Cr 3d": 52, "O 2p": 39, "Fe 3d": 4, "the rest": 5}, "shares_within_0.3_eV_of_the_conduction_band_bottom_percent": {"Fe 3d": 80, "Cr 3d": 10, "O 2p": 8, "the rest": 3}, "shares_of_the_highest_filled_state_percent": {"Cr 3d": 55, "O 2p": 37, "the rest": 8}, "shares_of_the_lowest_empty_state_percent": {"Fe 3d": 76, "Cr 3d": 14, "O 2p": 5, "the rest": 5}, "other_spins_edge_below_the_valence_band_top_eV": 1.36, "other_spins_edge_above_the_conduction_band_bottom_eV": 1.69, "top_and_bottom_have_opposite_spins": false}, "ground_state": {"method": "r²SCAN+U", "program": "our DFT code", "energy_above_hull_meV_per_atom": 0, "magnetic_order": "ferrimagnetic"}, "run_times": {"this_property": ["Our DFT code, r²SCAN+U single point with density of states, 2 runs (64 atoms, 108 k-points, 363-point k-mesh for the density of states, spin-polarised): 6.9 to 11 min each on 16 vCPUs (Intel Xeon).", "Of these, the runs added for the analysis of the shells (methods run: r²SCAN+U) used 1.8 vCPU-hours.", "Of these, the runs added for the analysis of the band edges (methods run: r²SCAN+U) used 2.9 vCPU-hours.", "A calculation may also rest on runs that weren't added for it."]}}